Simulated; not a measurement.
{"material": "amorphous SiO₂/largely crystalline HfO₂ with an oxide layer of 75% Gd and 25% B", "family": "dipole layers between amorphous silica and largely crystalline hafnia", "design": {"dopant": "B", "codopant": "Gd", "share": 75}, "added_cations_1e14_per_cm2": {"B": 1.81, "Gd": 5.44}, "method": "Learned potentials made this structure. NEP89 quenched the two films, and PET-MAD relaxed them, and then, with every mass set to 25 u, melted the middle of the stack at 5000 K, held it at 3200 K for 4.5 ps, cooled it to 1400 K in 9 ps and then to 100 K, and relaxed it. r²SCAN in VASP at 420 eV (PAW, Γ point, dipole correction) then relaxed it for up to 12 steps, towards 0.12 eV/Å. Atoms tagged 0 stayed where the potentials put them, and those tagged 2 moved as one body. A threshold shift is the vacuum step of a blank, which is the same stack with a layer of HfO₂, less this stack's. The learned potential is poor for open 4f shells, so it melted Y in place of Gd, and only the DFT relaxation tells the two apart. There Gd is trivalent, with its 4f electrons held in the core, so their levels are left out of the gap. Our DFT code has no PAW file of Eu, Gd or Yb with 4f in the core, so VASP calculated these cells. The undoped ones are our DFT code's.", "check_against_measurements": "This method missed its check: for six elements, differences between mean shifts were 0.32 V off, where 0.25 was allowed and predicting no change gives 0.44. That supports a large change's direction, and not its size. The other quantities are unchecked. No measured shift was compared for B. Measured with Gd alone, in other stacks: about −0.35 V from a cap of unknown dose, though +0.11 V without the gate's silicon overlayer (Caraveo-Frescas et al., Applied Physics Letters, 2012).", "limits": "There is no silicon channel, gate metal or fixed charge, and the layer was put at the interface by hand. The potentials have no explicit long-range electrostatics. PET-MAD's energies favour large dipoles more than r²SCAN's do, so it probably exaggerates differences between layers. The slab's free faces can set its gap. The melt's height is fixed by an assumed volume for each oxide, which the added thickness mostly repeats.", "note": "This is one small glass. Its step scatters from glass to glass by 0.6 to 1.2 V, depending on the layer, so only the mean of many is a prediction. A state's shares are of its weight inside VASP's PAW spheres, and another division would give other shares.", "zero_of_the_shifts": "The blank only adds HfO₂ to HfO₂, which should shift nothing, yet its vacuum step lies 0.26 ± 0.05 V from that of the stack with no layer, for an unknown cause. So the zero of these shifts is unsure by about that much, and those from the blank were mostly more negative than the measured ones.", "threshold_shift_of_all_cells_V": {"mean": -0.361, "standard_error": 0.087, "cells": 128, "mean_from_the_stack_with_no_layer": -0.096}, "r2SCAN": {"vacuum_step_hafnia_less_silica_eV": -1.574, "slab_gap_eV": 3.952, "highest_filled_state_shares": {"O": 0.94, "Si": 0.01, "Hf": 0.0, "Gd": 0.05, "B": 0.0}, "lowest_empty_state_shares": {"O": 0.14, "Si": 0.0, "Hf": 0.85, "Gd": 0.0, "B": 0.0}, "threshold_shift_V": 0.298, "largest_force_left_eV_per_angstrom": 0.095, "dopants": {"B": {"effective_coordination_number": 2.86, "oxygen_bond_angstrom": 1.369, "share_of_its_oxygens_on_Si": 0.5, "share_of_its_oxygens_on_Hf": 0.17}, "Gd": {"effective_coordination_number": 5.22, "oxygen_bond_angstrom": 2.288, "share_of_its_oxygens_on_Si": 0.52, "share_of_its_oxygens_on_Hf": 0.43}}, "Si_O_Si_bridges": 41, "oxygens_on_one_Si": 14, "O_O_bonds": 0}, "structure_from_the_learned_potentials": {"cell_angstrom": [10.5, 10.5, 29.0], "elements": "O O O O O O Si O Si Si Si O O O O O Si Si Si O O O O O O Si Si Si O O O Si O O O O Si O O O O Si O O O O Si Si O O Si Si O O Si O O O O O Si Si Si Si O O O Si O O O Si O O Hf O O Hf Hf Hf O O O Hf O O O O Hf O O O Hf O O Hf O O O O Hf O Hf O O Hf O O O O O O Hf Hf Hf O Hf Hf O O O Hf Hf O Hf O O O Hf O Hf O O O O O O O O Hf Hf O O Hf O O Gd Gd O O O O O Gd O Gd B Gd B O O O Gd O", "tags": "01000110010010111010110110011101111010000110111101110000110000011010101022221112112112212212212122211122122221112211111112221112121121212122221111111111111111111111", "positions_angstrom": [[2.609, 7.785, 8.174], [6.166, 5.169, 11.715], [5.663, 5.964, 8.391], [4.306, 8.141, 6.226], [8.296, 1.01, 6.062], [7.879, 9.392, 12.326], [7.805, 2.203, 13.142], [8.242, 5.737, 7.386], [5.286, 4.387, 8.325], [8.712, 9.776, 16.553], [10.488, 8.053, 6.34], [6.395, 3.799, 7.315], [1.798, 6.223, 12.394], [2.153, 3.563, 5.606], [5.452, 3.701, 9.732], [1.178, 9.952, 9.335], [2.061, 4.918, 11.478], [8.825, 5.439, 5.9], [1.267, 8.321, 8.997], [3.838, 4.085, 7.663], [4.694, 1.039, 10.01], [3.606, 5.172, 10.988], [0.274, 1.742, 5.896], [4.414, 2.896, 11.817], [3.282, 0.47, 14.13], [6.728, 1.001, 6.393], [0.624, 3.317, 6.14], [2.34, 10.481, 12.832], [7.566, 6.69, 9.869], [9.407, 0.152, 10.691], [6.477, 1.127, 8.02], [5.715, 0.247, 9.121], [0.086, 7.953, 13.059], [6.878, 10.059, 10.009], [6.699, 2.401, 14.374], [6.797, 8.0, 7.41], [1.217, 3.342, 9.237], [1.538, 8.068, 5.822], [9.853, 0.628, 8.09], [2.889, 5.972, 6.15], [6.051, 10.086, 5.969], [1.346, 7.734, 12.1], [0.321, 2.119, 9.886], [4.785, 4.361, 5.246], [2.711, 0.898, 11.577], [2.704, 2.688, 9.592], [3.6, 1.939, 10.744], [10.493, 0.566, 9.537], [9.567, 6.902, 5.602], [1.167, 4.722, 10.084], [7.853, 0.065, 11.17], [7.164, 6.482, 11.524], [9.976, 4.324, 5.57], [4.895, 9.647, 8.29], [7.15, 6.618, 8.203], [6.222, 2.207, 5.409], [2.458, 8.906, 12.478], [1.115, 7.718, 10.477], [7.487, 4.775, 5.137], [0.604, 3.731, 7.694], [3.409, 4.463, 6.129], [5.507, 8.925, 6.972], [6.265, 3.812, 5.695], [4.95, 4.3, 11.158], [0.841, 0.376, 13.236], [0.049, 7.833, 7.992], [7.192, 1.384, 11.84], [2.859, 7.511, 6.59], [8.668, 9.619, 18.204], [9.984, 9.557, 5.991], [8.855, 1.151, 13.838], [9.77, 0.587, 6.483], [8.875, 3.622, 21.849], [1.882, 8.874, 21.856], [7.125, 10.287, 22.335], [3.625, 1.228, 23.863], [9.612, 4.155, 17.972], [3.478, 0.72, 18.324], [1.863, 3.364, 19.739], [5.377, 2.374, 23.437], [8.842, 1.796, 18.158], [8.723, 8.502, 15.559], [3.63, 8.919, 23.814], [0.163, 6.047, 18.353], [5.227, 7.327, 18.092], [1.878, 6.152, 22.047], [7.128, 6.478, 23.859], [1.871, 9.992, 18.214], [7.126, 5.037, 22.333], [1.877, 3.624, 21.852], [0.18, 4.751, 20.179], [5.38, 3.62, 21.85], [3.626, 10.286, 22.338], [6.98, 7.454, 19.911], [8.876, 8.871, 21.853], [6.896, 6.08, 18.234], [0.128, 6.478, 23.861], [5.375, 0.9, 22.049], [7.127, 1.229, 23.859], [0.263, 5.914, 16.316], [0.139, 0.687, 18.438], [0.123, 7.473, 19.954], [8.876, 2.375, 23.434], [3.628, 3.669, 23.808], [3.64, 7.5, 20.12], [1.879, 7.623, 23.439], [1.877, 0.901, 22.048], [0.126, 1.229, 23.861], [3.629, 6.476, 23.859], [6.053, 2.335, 17.824], [0.072, 9.989, 20.111], [3.599, 4.743, 20.234], [0.127, 10.288, 22.337], [3.627, 5.037, 22.333], [8.799, 8.368, 19.819], [8.812, 6.898, 18.294], [5.51, 3.389, 19.602], [3.606, 6.082, 18.687], [7.247, 4.735, 19.836], [7.364, 0.229, 16.398], [8.714, 3.399, 12.642], [5.378, 7.624, 23.435], [1.877, 2.374, 23.437], [0.126, 8.92, 23.812], [5.316, 8.69, 19.727], [3.566, 10.043, 20.156], [7.514, 5.335, 16.381], [8.877, 0.898, 22.046], [1.851, 8.613, 19.754], [5.375, 8.872, 21.85], [7.084, 0.762, 18.593], [7.085, 9.968, 20.209], [5.378, 6.149, 22.044], [7.161, 2.19, 20.086], [7.124, 8.92, 23.809], [2.006, 4.684, 18.185], [7.127, 3.671, 23.811], [1.639, 2.042, 18.007], [0.124, 3.671, 23.808], [0.127, 5.039, 22.334], [8.878, 7.624, 23.438], [8.878, 6.15, 22.047], [9.699, 3.699, 15.128], [8.996, 3.299, 19.728], [5.923, 9.472, 13.668], [1.721, 3.665, 12.399], [7.926, 3.184, 16.317], [9.638, 9.652, 13.825], [0.161, 2.154, 19.998], [8.243, 6.38, 12.726], [1.881, 2.238, 15.1], [6.19, 7.764, 11.966], [10.103, 0.1, 16.403], [5.623, 0.56, 15.005], [5.278, 10.199, 18.261], [0.904, 3.74, 16.447], [2.854, 1.324, 15.193], [9.076, 6.114, 14.801], [6.578, 8.831, 12.694], [3.718, 2.274, 19.577], [3.726, 1.126, 16.27], [5.204, 4.815, 18.195], [0.15, 2.571, 13.314], [1.95, 7.213, 18.24]]}, "structure_after_r2SCAN": {"cell_angstrom": [10.5, 10.5, 29.0], "elements": "O O O O O O Si O Si Si Si O O O O O Si Si Si O O O O O O Si Si Si O O O Si O O O O Si O O O O Si O O O O Si Si O O Si Si O O Si O O O O O Si Si Si Si O O O Si O O O Si O O Hf O O Hf Hf Hf O O O Hf O O O O Hf O O O Hf O O Hf O O O O Hf O Hf O O Hf O O O O O O Hf Hf Hf O Hf Hf O O O Hf Hf O Hf O O O Hf O Hf O O O O O O O O Hf Hf O O Hf O O Gd Gd O O O O O Gd O Gd B Gd B O O O Gd O", "tags": "01000110010010111010110110011101111010000110111101110000110000011010101022221112112112212212212122211122122221112211111112221112121121212122221111111111111111111111", "positions_angstrom": [[2.609, 7.785, 8.174], [6.222, 5.112, 11.699], [5.663, 5.964, 8.391], [4.306, 8.141, 6.226], [8.296, 1.01, 6.062], [7.874, 9.291, 12.209], [7.768, 2.2, 12.847], [8.242, 5.737, 7.386], [5.286, 4.387, 8.325], [8.748, 9.814, 16.266], [10.488, 8.053, 6.34], [6.395, 3.799, 7.315], [1.93, 6.196, 12.339], [2.153, 3.563, 5.606], [5.509, 3.659, 9.705], [1.19, 9.926, 9.323], [2.168, 4.919, 11.384], [8.825, 5.439, 5.9], [1.266, 8.298, 8.992], [3.838, 4.085, 7.663], [4.801, 1.034, 10.024], [3.696, 5.165, 10.869], [0.274, 1.742, 5.896], [4.433, 2.875, 11.779], [3.291, 0.399, 13.914], [6.728, 1.001, 6.393], [0.624, 3.317, 6.14], [2.358, 10.43, 12.63], [7.584, 6.679, 9.819], [9.431, 0.109, 10.67], [6.477, 1.127, 8.02], [5.754, 0.212, 9.102], [0.15, 7.834, 13.077], [6.934, 9.92, 9.872], [6.684, 2.494, 14.063], [6.797, 8.0, 7.41], [1.253, 3.33, 9.203], [1.538, 8.068, 5.822], [9.853, 0.628, 8.09], [2.889, 5.972, 6.15], [6.051, 10.086, 5.969], [1.376, 7.667, 12.058], [0.379, 2.098, 9.912], [4.785, 4.361, 5.246], [2.742, 0.841, 11.387], [2.749, 2.672, 9.512], [3.654, 1.932, 10.662], [10.521, 0.548, 9.522], [9.567, 6.902, 5.602], [1.224, 4.724, 10.03], [7.855, -0.047, 11.054], [7.185, 6.434, 11.431], [9.976, 4.324, 5.57], [4.895, 9.647, 8.29], [7.15, 6.618, 8.203], [6.222, 2.207, 5.409], [2.484, 8.848, 12.354], [1.064, 7.667, 10.454], [7.487, 4.775, 5.137], [0.604, 3.731, 7.694], [3.409, 4.463, 6.129], [5.507, 8.925, 6.972], [6.265, 3.812, 5.695], [5.01, 4.262, 11.124], [0.845, 0.345, 12.941], [0.049, 7.833, 7.992], [7.114, 1.252, 11.668], [2.859, 7.511, 6.59], [8.708, 9.686, 17.892], [9.984, 9.557, 5.991], [8.817, 1.202, 13.631], [9.77, 0.587, 6.483], [8.949, 3.694, 21.409], [1.956, 8.945, 21.416], [7.2, 10.359, 21.894], [3.7, 1.299, 23.423], [9.758, 4.196, 17.555], [3.543, 0.813, 17.968], [1.949, 3.444, 19.328], [5.451, 2.446, 22.997], [8.92, 1.852, 17.781], [8.689, 8.51, 15.327], [3.705, 8.99, 23.374], [0.267, 6.113, 17.978], [5.307, 7.422, 17.675], [1.953, 6.223, 21.606], [7.202, 6.55, 23.418], [1.948, 10.082, 17.822], [7.201, 5.108, 21.892], [1.952, 3.695, 21.411], [0.256, 4.822, 19.765], [5.454, 3.692, 21.41], [3.701, 10.358, 21.897], [7.048, 7.531, 19.497], [8.951, 8.943, 21.412], [6.965, 6.164, 17.839], [0.203, 6.549, 23.42], [5.45, 0.971, 21.608], [7.202, 1.3, 23.418], [0.431, 6.017, 15.971], [0.228, 0.769, 18.061], [0.222, 7.546, 19.553], [8.95, 2.446, 22.994], [3.703, 3.741, 23.368], [3.726, 7.59, 19.697], [1.954, 7.694, 22.998], [1.952, 0.973, 21.608], [0.201, 1.301, 23.421], [3.703, 6.548, 23.419], [6.103, 2.409, 17.441], [0.154, 10.056, 19.701], [3.668, 4.835, 19.817], [0.202, 10.36, 21.896], [3.702, 5.108, 21.892], [8.884, 8.393, 19.43], [8.907, 6.933, 17.932], [5.592, 3.474, 19.184], [3.691, 6.177, 18.281], [7.341, 4.802, 19.407], [7.45, 0.313, 16.087], [8.68, 3.309, 12.187], [5.452, 7.695, 22.994], [1.952, 2.446, 22.996], [0.201, 8.991, 23.372], [5.396, 8.769, 19.294], [3.645, 10.119, 19.743], [7.589, 5.391, 16.055], [8.952, 0.97, 21.606], [1.933, 8.687, 19.332], [5.45, 8.943, 21.409], [7.149, 0.852, 18.231], [7.121, 10.046, 19.807], [5.452, 6.22, 21.604], [7.237, 2.276, 19.688], [7.199, 8.992, 23.368], [2.108, 4.769, 17.802], [7.202, 3.743, 23.37], [1.721, 2.119, 17.647], [0.199, 3.742, 23.367], [0.201, 5.11, 21.893], [8.952, 7.695, 22.997], [8.952, 6.222, 21.606], [9.775, 3.828, 14.694], [9.087, 3.367, 19.305], [5.92, 9.424, 13.555], [1.861, 3.655, 12.288], [8.012, 3.243, 15.915], [9.666, 9.673, 13.612], [0.236, 2.228, 19.605], [8.347, 6.367, 12.518], [1.839, 2.175, 14.741], [6.172, 7.669, 11.907], [10.166, 0.081, 16.057], [5.647, 0.62, 14.792], [5.343, 10.293, 17.839], [1.04, 3.843, 16.005], [2.853, 1.332, 14.891], [9.214, 6.234, 14.531], [6.561, 8.753, 12.604], [3.803, 2.37, 19.189], [3.748, 1.274, 15.961], [5.284, 4.913, 17.815], [0.136, 2.557, 12.897], [2.034, 7.292, 17.847]]}, "run_times": ["melt and quench of 2 cells with the learned potential PET-MAD, 64 runs (164 atoms): 2,567 to 9,556 s each on 4 vCPUs (AMD EPYC, Intel Xeon).", "r²SCAN relaxation in VASP, 128 runs (164 atoms): 756 to 5,720 s each on 16 vCPUs (AMD EPYC, Intel Xeon).", "HSE06 single point in VASP, 4 runs (164 atoms): 1,456 to 2,248 s each on 16 vCPUs (AMD EPYC, Intel Xeon)."]}